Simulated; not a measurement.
{"formula": "AgCoPdO4", "space_group": "Imma", "property": "lattice thermal conductivity", "of": {"temperature_K": 600}, "method": {"name": "the phonons' Boltzmann equation with three-phonon, four-phonon and isotope scattering, and wave-like tunnelling between branches, on forces from r²SCAN+U", "program": "The DFT code, phono3py 4.13 and FourPhonon 1.3, with our own scripts for the force constants", "known_error": "In our test of r²SCAN near 300 K on 44 crystals that are bonded in three dimensions, it lay typically 13% above single crystals' measured values and 50% above polycrystals', and one in ten was off by a factor of 2."}, "notes": ["The crystal is taken as perfectly ordered, and any mixing of its elements on one kind of site, as in a solid solution, would usually lower the conductivity, and greatly if their masses differ widely.", "The conductivity is a mean over directions, for the perfect lattice as it is at 0 K, whether or not that survives to this temperature.", "The force constants were fitted to the forces in 100 randomly displaced supercells, with Born charges found by perturbation theory with r²SCAN+U.", "The strongest bonds set the cubic forces' share, which says little of a loosely held atom.", "The carriers' medians are weighted by the heat that each mode carries, and that of the free path needn't be the product of the other two. These medians follow whichever modes still carry the heat, so more scattering can raise them.", "Branches are counted from the lowest at each wavevector.", "The phonons' mesh has 630 wavevectors, and a listed mode's share of the heat is that of all its equivalent wavevectors together. The modes nearest Γ also stand for the longer waves that the mesh misses, so their shares, and those of the lowest frequencies, depend on the mesh.", "Tunnelling between branches is in the conductivity, and is left out of the shares of the heat and of the medians.", "Wavevectors q are in the reciprocal axes of the conventional cell.", "The remaining notes are on the crystal's structure and ground state.", "r²SCAN+U puts Cu's and Ag's filled d levels too high, so such a compound's gap is typically 0.8 to 1.5 eV too narrow, and can close."], "values": {"conductivity_W_per_m_K": 4.8, "conductivity_by_axis_W_per_m_K": {"a": 4.8, "b": 5.6, "c": 4.1}, "isotopically_pure_conductivity_W_per_m_K": 4.9, "conductivity_in_100_nm_grains_W_per_m_K": 3.9, "conductivity_by_axis_within_one_100_nm_grain_W_per_m_K": {"a": 4.0, "b": 4.5, "c": 3.2}, "frequency_below_which_heat_is_carried_in_100_nm_grains_cm-1": {"50%": 167, "90%": 339}, "percent_of_heat_by_the_lowest_three_branches_in_100_nm_grains": 40, "lattice_thermal_diffusivity_mm2_per_s": 1.4, "isochoric_heat_capacity_MJ_per_m3_K": 3.39, "heat_carriers": {"median_free_path_nm": 7.5, "median_speed_km_per_s": 2.5, "median_lifetime_ps": 3.4, "percent_of_heat_capacity_that_carries_half_the_heat": 2.5}, "frequency_below_which_heat_is_carried_cm-1": {"50%": 78, "90%": 318}, "percent_of_heat_by_frequency_cm-1": {"0 to 50": 32, "50 to 100": 20, "100 to 150": 5, "150 to 200": 8, "200 to 250": 11, "250 to 300": 10, "300 to 350": 6, "350 to 400": 3, "over 400": 4}, "percent_of_heat_by_branch": {"1": 16, "2": 16, "3": 19, "4": 1, "5": 2, "6": 1, "7 to 42": 46}, "modes_that_carry_the_most_heat": [{"branch": 3, "at": "q = (0, 1/7, 0)", "equivalent_wavevectors": 2, "frequency_cm-1": 48, "speed_km_per_s": 6.2, "lifetime_ps": 26, "percent_of_heat": 3.7}, {"branch": 3, "at": "q = (0, 0, 1/5)", "equivalent_wavevectors": 2, "frequency_cm-1": 43, "speed_km_per_s": 5.4, "lifetime_ps": 31, "percent_of_heat": 3.5}, {"branch": 3, "at": "q = (1/9, 1/7, 0)", "equivalent_wavevectors": 4, "frequency_cm-1": 56, "speed_km_per_s": 5.6, "lifetime_ps": 16, "percent_of_heat": 3.0}, {"branch": 3, "at": "q = (1/9, 0, 0)", "equivalent_wavevectors": 2, "frequency_cm-1": 34, "speed_km_per_s": 5.1, "lifetime_ps": 34, "percent_of_heat": 2.5}, {"branch": 3, "at": "q = (1/9, 0, 1/5)", "equivalent_wavevectors": 4, "frequency_cm-1": 54, "speed_km_per_s": 4.6, "lifetime_ps": 13, "percent_of_heat": 1.7}, {"branch": 2, "at": "q = (1/9, 1/7, 1/5)", "equivalent_wavevectors": 8, "frequency_cm-1": 36, "speed_km_per_s": 2.8, "lifetime_ps": 17, "percent_of_heat": 1.4}, {"branch": 3, "at": "q = (0, 1/7, 1/5)", "equivalent_wavevectors": 4, "frequency_cm-1": 65, "speed_km_per_s": 5.4, "lifetime_ps": 7.0, "percent_of_heat": 1.3}, {"branch": 1, "at": "q = (1/9, 1/7, 1/5)", "equivalent_wavevectors": 8, "frequency_cm-1": 30, "speed_km_per_s": 2.5, "lifetime_ps": 19, "percent_of_heat": 1.3}], "heat_capacity_weighted_anharmonic_linewidth_percent_of_frequency": 2.1, "cubic_forces_at_classical_thermal_displacements_percent_of_harmonic": 19, "four_phonon_percent_of_heat_carrying_phonons_scattering": 11, "tunnelling_percent_of_conductivity": 8}, "structure": {"cell": {"a": 5.812, "b": 6.328, "c": 8.557}, "sites": [["Ag", "4e", 0, 0.25, 0.6513], ["Co", "4c", 0.25, 0.25, 0.25], ["Pd", "4a", 0, 0, 0], ["O", "8h", 0, 0.0536, 0.2347], ["O", "8i", 0.2202, 0.25, 0.0252]], "relaxed_in": "r²SCAN+U (U = 2.3 eV on Co)", "starting_structure": "a calculated one from the Alexandria database"}, "ground_state": {"method": "r²SCAN+U", "program": "dft", "energy_above_hull_meV_per_atom": 37, "magnetic_order": "none"}, "notes_on_the_results": {"notes": ["The conductivity would be 12% higher without four-phonon scattering, and unchanged in the relaxation-time approximation.", "Our own correction for the longest sound waves, which phono3py's mesh samples poorly, gives 10% of the conductivity.", "The grains' walls are taken to scatter every phonon. The conductivity in grains includes 0.41 W/(m K) of tunnelling, which was calculated again with the walls' scattering added to the modes' widths. The values by axis within one grain include tunnelling.", "Tunnelling isn't calculated again for the mean values without four-phonon scattering and with one isotope of each element, but is held at 0.41 W/(m K).", "By the fitted force constants, the lowest optical mode at Γ is 90 cm⁻¹, moving the atoms mostly along a, with 99% of its kinetic energy on Ag; and the lowest mode of the waves that double the cell, at q = (0, 1/2, 1/2), is 54 cm⁻¹, moving the atoms mostly along a, with 56% of its kinetic energy on Ag, 16% on Pd, 14% on Co and 14% on O. A mode can be low because its atoms are heavy, so these shares needn't show which atom is held most loosely.", "A separate calculation of its harmonic spectrum, by frozen waves, found no imaginary mode at its own wavevectors."]}, "run_times": {"this_property": ["Drawing of randomly displaced supercells: 3 s on 4 vCPUs (AMD EPYC).", "r²SCAN+U single point, 90 runs: from 6 s (42 atoms, 18 k-points) to 69 s (70 atoms, 3×3×3 k-mesh) on 16 vCPUs, summing to 26 min.", "r²SCAN+U single point, 14 runs (42 atoms, 12 k-points): 28 to 55 s each on 4 vCPUs (Intel Xeon), summing to 11 min.", "r²SCAN+U DFPT permittivity and Born charges with their ground state (14 atoms, 144 k-points, further k-points of its own for the field's response): 67 s on 16 vCPUs (Intel Xeon).", "phono3py and FourPhonon, phonon Boltzmann transport with three-phonon scattering and randomly sampled four-phonon processes, after a fit of force constants to given forces (14 atoms, 630 three-phonon q-points): 4.3 min on 16 vCPUs (AMD EPYC).", "Together these used 9.2 vCPU-hours."]}}